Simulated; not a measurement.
{"formula": "NiPdGaF6", "space_group": "C2/c", "property": "electric field gradients and quadrupole couplings", "method": {"name": "r²SCAN+U (U = 2.4 eV on Ni)", "program": "our DFT code", "known_error": "In our tests on 74 crystals, none a known magnet or with a U, 83 quadrupole couplings lay typically 10% from the measured ones, but small ones can be far off, and in four salts with nearly degenerate d orbitals Fe's Mössbauer splittings were mostly 1.6 to 3 times too large."}, "notes": ["The gradients are for atoms at rest. Vzz is the tensor's principal value of largest size. A coupling is the size of eQVzz/h, for the isotope's tabulated quadrupole moment Q (Stone, IAEA, INDC(NDS)-0833, 2021). A site's number counts its element's sites in the structure's order.", "The gradient at Ni is less sure than the known error says. In our repeats of gradients over 0.3 × 10²¹ V/m² that passed our other checks, our DFT code's and VASP's sizes differed by over a quarter at 17 of 48 sites of Ni and 12 of 44 of Ir, against 4% of all others.", "The gradients are those of the magnetic state, whose order, uneven filling of the orbitals or slight distortion can give a site a gradient or an asymmetry that the structure's symmetry forbids. Where it makes a site's atoms differ, the largest is given. An NQR line leaves out the hyperfine field of that order, which would split it.", "The remaining notes are on the crystal's structure and ground state.", "r²SCAN+U can choose the wrong magnetic order, or give one to a crystal that really has none."], "caution": "Some of these results are doubtful; see the notes after them.", "values": {"sites": {"Ni": {"Vzz_1e21_V_per_m2": 1.42, "asymmetry": 0.15, "isotope": "61Ni", "quadrupole_coupling_size_MHz": 5.57, "highest_NQR_line_MHz": 2.79}, "Pd": {"Vzz_1e21_V_per_m2": null}, "Ga": {"Vzz_1e21_V_per_m2": -3.94, "asymmetry": 0.46, "Vzz_axis": "towards a neighbouring F", "isotope": "69Ga", "quadrupole_coupling_size_MHz": 16.3, "highest_NQR_line_MHz": 8.42}, "F1": {"Vzz_1e21_V_per_m2": -9.29, "asymmetry": 0.66}, "F2": {"Vzz_1e21_V_per_m2": -9.13, "asymmetry": 0.31}, "F3": {"Vzz_1e21_V_per_m2": 8.28, "asymmetry": 0.99}}}, "structure": {"cell": {"a": 5.18, "b": 9.058, "c": 10.263, "beta": 94.54}, "sites": [["Ni", "4e", 0, 0.3722, 0.25], ["Pd", "4a", 0, 0, 0], ["Ga", "4e", 0, 0.7057, 0.25], ["F", "8f", 0.1499, 0.4538, 0.8523], ["F", "8f", 0.1867, 0.1472, 0.8552], ["F", "8f", 0.2151, 0.2221, 0.3497]], "relaxed_in": "r²SCAN+U (U = 2.4 eV on Ni)", "starting_structure": "a calculated one from the Alexandria database"}, "ground_state": {"method": "r²SCAN+U", "program": "our DFT code", "energy_above_hull_meV_per_atom": 139, "magnetic_order": "antiferromagnetic", "kind_of_order_is_decided_in_this_method": false}, "notes_on_the_results": {"notes": ["In 10²¹ V/m², Vzz comes out as −28.0 (asymmetry 0.19) at Pd. That isn't given as a value, since it's what is left of large parts that cancel, on which our codes have disagreed.", "By Löwdin's projections, Ga's p orbital along the axis of Vzz holds 0.37 electrons, and the two across it 0.36 each on average. These counts move charge from anions to cations, so they compare only between sites with like neighbours, and to about 0.03 electron. In our tests an imbalance of under 0.2 electron followed the gradient poorly.", "Where the asymmetry is near 1, Vzz's sign and axis say little.", "The remaining notes are on the crystal's structure and ground state.", "The crystal's relaxation began in space group P-31c with 18 atoms in the primitive cell, and didn't keep that symmetry.", "The magnetic order is undecided, since the lowest states are too close to rank with confidence.", "The gap depends on the order: in r²SCAN+U and on the same k-points, another state, with a net moment of 1.0 μB per formula unit, has a gap that is 0.08 eV narrower.", "The crystal has moments on Pd, which has no U, and in our tests on such compounds the gap in r²SCAN+U was typically a third of HSE06's."]}, "run_times": {"this_property": ["Our DFT code, r²SCAN+U single point with electric field gradients (36 atoms, 96 k-points, spin-polarised): 63 s on 16 vCPUs (AMD EPYC).", "Our DFT code, r²SCAN+U single point (36 atoms, 96 k-points, spin-polarised): 68 s on 16 vCPUs (AMD EPYC).", "Together these used 35 vCPU-minutes."]}}